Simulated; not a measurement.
{"material": "amorphous Ta₀.₆Dy₀.₄O₂.₁ on GaN", "family": "amorphous insulators on GaN and silicon carbide", "design": {"channel": "GaN", "host": "Ta", "guest": "Dy", "share": 0.4, "nitrogen": 0}, "what": "band alignment of amorphous Ta₀.₆Dy₀.₄O₂.₁ on GaN(0001)", "method": "The line-up is the mean of 10 stacks in r²SCAN, and the insulator's edges are the median of 6 vibrating cells in dielectric-dependent PBE0. All were quenched with the learned potential PET-MAD. The channel's edges are HSE06's, with spin–orbit coupling. The code is our DFT code, but for the channel's lattice and spin–orbit shift and the permittivity, which are VASP's. The interfaces are abrupt, with no interlayer. A stack has a gap if r²SCAN gives it over 0.3 eV at its one k-point. The others are averaged in, and the barriers are unsound if they are the majority. The optical permittivity is from r²SCAN in VASP.", "check_against_measurements": {"summary": "Barriers for holes were compared with 18 photoemission values from three groups, mostly of simple oxides on GaN. A change of insulator within one group's values was 0.63 eV off, against 1.03 eV for predicting no change, but among the metal oxides alone it was hardly better than predicting no change. Barriers for electrons failed the same check (1.6 eV off, no better than no change), and oxynitrides, the interface's own dipole and the other properties are unchecked.", "properties": {"barrier for holes": {"bar": "missed, with an error in a change of 0.63 eV, where 0.5 was allowed and predicting no change gives 1.03", "least_change_taken_as_resolved": "0.65 eV"}}, "failed": {"barrier for electrons": "an error in a change of 1.63 eV, against a bar of 0.50 and 1.60 for predicting no change"}}, "known_limit": "Against 12 measured cases on GaN and SiC, ten of this method's conduction edges were within about 0.8 eV, as often high as low. MgO's was about 3 eV too low, and that of an oxide of Al and Ti 1.5 eV too high. So a change in the barrier for electrons between insulators was no better than predicting none. Where our DFT code holds a lanthanide's 4f shell in the core, it uses pslibrary's PAW files with an added f projector. That projector was set by agreement with VASP, so a repeat in VASP isn't wholly independent.", "caveats": ["The learned potential treated Dy as Y. DFT has Dy with its 4f shell in the core, so the edges leave out any 4f levels.", "By our own rule, a cell is partly crystallised if its cations' strongest Bragg peak is over half a perfect crystal's. Glassy ones have 0.15 to 0.4 of it, and some lie between.", "The hybrid's gaps of these glasses can miss those of real films by about 2 eV either way. Silica's is 9.9 eV against a measured 8.9 (Afanas'ev and Stesmans, 2000), and MgO's barriers on GaN are 2.3 eV for holes and 0.1 for electrons, against a measured 1.2 and 2.8 (Supardan and colleagues, 2019)."], "against_photoemission": "This very pair wasn't compared. In the check's Ta₂O₅ on GaN, the insulator's conduction edge over the channel's valence edge is 0.78 eV above one group's measured value, and the barrier for holes is 0.44 eV above one group's measured value. This design may miss by another amount.", "percent_of_stacks_with_a_gap": 100.0, "channel_gap_ev": 3.154, "values": {"electron_barrier_ev": 1.607, "hole_barrier_ev": 1.194, "insulator_gap_ev": 5.955, "density_g_cm3": 7.64, "optical_permittivity": 3.788}, "standard_errors_of_sampling": {"electron_barrier_ev": 0.073, "hole_barrier_ev": 0.103, "insulator_gap_ev": 0.095, "density_g_cm3": 0.15, "optical_permittivity": 0.102}, "partly_crystallised_but_counted_with_the_rest": {"stacks": "1 of 10", "cells_of_the_glass": "0 of 6"}, "definitions": "The barrier for holes is the channel's valence edge less the insulator's, and that for electrons is the insulator's conduction edge less the channel's. By our own rule, the glass's valence edge passes over one filled level for every 20 anions, which in oxides usually puts it 0.2 to 0.7 eV under the highest, and with nitrogen can put it further. Its conduction edge passes over up to as many empty levels that are spread over fewer than ten atoms.", "run_times": ["r²SCAN and HSE06 on the channel's crystal in our DFT code (4 atoms): 11 s on 16 vCPUs (Intel Xeon).", "melt, quench and vibrations of the glass with PET-MAD, 6 runs (93 atoms): 1,343 to 2,155 s each on 4 vCPUs (AMD EPYC).", "r²SCAN relaxation of the glass in our DFT code, 6 runs (93 atoms): 147 to 464 s each on 16 vCPUs (AMD EPYC, Intel Xeon).", "levels of the glass in our DFT code, once with HSE06 and twice with dielectric-dependent PBE0, 6 runs (93 atoms): 203 to 456 s each on 16 vCPUs (AMD EPYC, Intel Xeon).", "melt and quench of the insulator on the channel with PET-MAD, 10 runs (276 atoms): 1,276 to 2,530 s each on 16 vCPUs (AMD EPYC).", "r²SCAN relaxation of the stack in our DFT code, 10 runs (366 atoms): 331 to 1,063 s each on 16 vCPUs (AMD EPYC, Intel Xeon)."]}